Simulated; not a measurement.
{"formula": "Ag3Zn2", "space_group": "Fdd2", "property": "Bader charges", "method": {"name": "r²SCAN, with Bader's analysis of the density", "program": "our DFT code", "known_error": "In our tests on over 100 crystals, our DFT code's and VASP's mean charges of an element differed by 0.01 e in the median, and by about 0.3 e at most, in perchlorates, where our DFT code's match a calculation with all the electrons."}, "notes": ["A Bader charge is not an oxidation state: in a salt it's usually smaller, and in an alloy it also counts how the atoms share the space.", "Our own script averages the atoms' charges, and gives any maximum of the density on a bond between two like atoms of a non-metal or metalloid to those atoms.", "Electrons between the atoms, as in an electride, count as an atom's unless the density has a maximum there."], "structure": {"cell": {"a": 9.481, "b": 13.327, "c": 5.066}, "sites": [["Ag", "8a", 0, 0, 0], ["Ag", "16b", 0.0461, 0.1015, 0.4892], ["Zn", "16b", 0.0261, 0.2026, 0.9495]], "relaxed_in": "r²SCAN", "starting_structure": "a calculated one from the Alexandria database"}, "values": {"mean_charges_e": {"Ag": -0.19, "Zn": 0.29}, "mean_basin_volumes_Å3": {"Ag": 17.6, "Zn": 13.6}}, "ground_state": {"method": "r²SCAN", "program": "our DFT code", "energy_above_hull_meV_per_atom": 22, "magnetic_order": "none"}, "run_times": {"this_property": ["Our DFT code, r²SCAN single point with Bader charges (10 atoms, 648 k-points): 58 s on 4 vCPUs (AMD EPYC)."]}}